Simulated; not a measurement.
{"formula": "Mg5Pd6Si", "space_group": "Cmmm", "property": "electric field gradients and quadrupole couplings", "method": {"name": "r²SCAN", "program": "our DFT code", "known_error": "In our tests on 74 crystals, 83 quadrupole couplings of various elements lay typically 10% from the measured ones, and within 25% four times in five, though small ones can be far off."}, "notes": ["The gradients are for atoms at rest. Vzz is the tensor's principal value of largest size. A coupling is the size of eQVzz/h, for the isotope's tabulated quadrupole moment Q (Stone, IAEA, INDC(NDS)-0833, 2021). A site's number counts its element's sites in the structure's order."], "caution": "Some of these results are doubtful; see the notes after them.", "structure": {"cell": {"a": 4.459, "b": 13.365, "c": 6.158}, "sites": [["Mg", "2a", 0, 0, 0], ["Mg", "4i", 0, 0.3305, 0], ["Mg", "4j", 0, 0.3287, 0.5], ["Pd", "4l", 0, 0.5, 0.2667], ["Pd", "8n", 0, 0.1563, 0.2605], ["Si", "2d", 0, 0, 0.5]], "relaxed_in": "r²SCAN", "starting_structure": "a calculated one from the Alexandria database"}, "values": {"sites": {"Mg1": {"Vzz_1e21_V_per_m2": -0.58, "asymmetry": 0.81, "Vzz_axis": "along b", "isotope": "25Mg", "quadrupole_coupling_size_MHz": 2.8, "highest_NQR_line_MHz": 0.763}, "Mg2": {"Vzz_1e21_V_per_m2": -0.24, "asymmetry": 0.55, "Vzz_axis": "along a", "isotope": "25Mg", "quadrupole_coupling_size_MHz": 1.18, "highest_NQR_line_MHz": 0.335}, "Mg3": {"Vzz_1e21_V_per_m2": -0.18, "asymmetry": 0.86, "Vzz_axis": "along a", "isotope": "25Mg", "quadrupole_coupling_size_MHz": 0.884, "highest_NQR_line_MHz": 0.239}, "Pd1": {"Vzz_1e21_V_per_m2": -2.02, "asymmetry": 0.81, "isotope": "105Pd", "quadrupole_coupling_size_MHz": 32.2, "highest_NQR_line_MHz": 8.79}, "Pd2": {"Vzz_1e21_V_per_m2": -1.78, "asymmetry": 0.48, "isotope": "105Pd", "quadrupole_coupling_size_MHz": 28.4, "highest_NQR_line_MHz": 8.18}, "Si": {"Vzz_1e21_V_per_m2": -0.9, "asymmetry": 0.59}}}, "ground_state": {"method": "r²SCAN", "program": "our DFT code", "energy_above_hull_meV_per_atom": 10, "magnetic_order": "none"}, "notes_on_the_results": {"notes": ["At Mg3, a coarser mesh of k-points changes the gradient by 13%.", "The gradient at Pd1 and Pd2 is what is left of large parts that cancel. In our repeats of gradients over 0.3 × 10²¹ V/m² that passed our other checks, our DFT code's and VASP's sizes differed by over a quarter at 3 of 36 sites of Pd and 12 of 55 of Pt.", "At Pd1, Pd2 and Si, a coarser mesh of k-points may change the gradient by up to a quarter, or by 0.04 × 10²¹ V/m² where it is small.", "Where the asymmetry is near 1, Vzz's sign and axis say little."]}, "run_times": {"this_property": ["Our DFT code, r²SCAN single point with electric field gradients (12 atoms, 1,050 k-points): 17 s on 16 vCPUs (AMD EPYC).", "Our DFT code, r²SCAN single point with electric field gradients (12 atoms, 480 k-points): 27 s on 4 vCPUs (AMD EPYC).", "Together these used 6.3 vCPU-minutes."]}}